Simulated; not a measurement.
{"film": "amorphous In–W oxide (In:W = 5:1)", "defect": "a proton", "series": "Protons in whole cells of amorphous oxides, from film to film", "method": "Plane-wave PAW DFT in our DFT code, at the one k-point (¼, ¼, ¼) and at the film's own fixed lattice. r²SCAN found the structures, with the middle of a smooth cutoff at 330 eV in the searches and then at 540 eV. HSE06, DD-PBE0 and HISS are single points at those structures, at 510 eV. DD-PBE0 has 1/ε∞ = 0.258 of exact exchange, by the film's calculated ε∞, and HISS is a double range-separated hybrid. An even number of electrons was relaxed without spin, and then tested for a lower magnetic state in r²SCAN, but in the hybrids' single points only where W has about a fifth or more of r²SCAN's highest filled level. \"HSE06, relaxed\" has each structure converged again in HSE06. The search alone was at the k-point (½, ½, ½). A site is named by the metals about its O in the perfect film. The proton was relaxed from three starts on every O, and from more on the lower ones, with no anneal of the film. The hydride was relaxed in holes throughout the cell, and again about the lowest. No search was made for single electrons on one or two W ions, which r²SCAN may not hold. A minimum or a hop wasn't kept if its atoms that move over 0.5 Å are 20 or more, and form a chain across the cell, and so join their own images. A glass can relax for good when it's disturbed. So at low or limiting minima the defect was undone and the film relaxed, and any gain of over 0.05 eV was added back there, and at each minimum that is nearer to that film than to the first. That test can miss a gain, so a low site may still owe some of its depth to one. It can also find a gain that a form hadn't taken, which puts that form too high. At −1, H was also searched throughout the cell as a hydroxyl beside two electrons that metals trap, mostly by drawing two metals together as the O between them made way, or by making room for a lone pair on any Sn, Sb or Ge. That search was at (¼, ¼, ¼), and passed over any form whose undoing left the glass itself lower. Each such form has its own correction for images. It had no hops, so how fast it arises is unknown. Hops between those minima were then tried in rounds, the likeliest to carry the flow first, by nudged elastic bands or from guessed saddles, and each saddle was converged and relaxed down both sides. It gets the lesser of their gains, and lies no lower than either. A converged elastic band also joins its own ends, at its top, and a low one that failed to was run longer, with twice the images. A band can step over a narrow saddle or a gain, or pass through a minimum or a hop that spans the cell, and so may join its ends too low. The search paired only minima whose O lie within 3.5 Å in the perfect film, and tried at most two hops between two O. But the film can shift two O together, so a last stage also allowed pairs whose O lie further apart, and any hop that was guessed to be low. It tried those that were likely to lower the way across, in up to six rounds. The long-range barrier is the top of the lowest way that was found from a site to its own periodic image, over the cell's lowest site, without the zero-point energy. The diffusivity D is that of one defect in equilibrium on the whole periodic network, as the mean of three axes. The search aims at the lowest way in any direction, so D is often that of one channel, which repeats from cell to cell. Rates are from harmonic transition-state theory with quantum modes and no thermal expansion, times Skodje and Truhlar's tunnelling factor for a parabolic barrier. A prefactor is one saddle's rate divided by exp(−barrier/kT), so it includes the zero-point energy, which the barrier leaves out. Every method's rate has r²SCAN's prefactor, in which any other mode within 15 cm⁻¹ of zero counts as 15. The modes are the whole cell's, at the search's settings. A site's share of the time includes its vibrations' free energy, and a rate from the lowest site counts only for that site's share. Only the sites and saddles that matter most were converged at 540 eV, and have their own hybrids and modes. The rest keep the search's energies, moved as those moved on average, though a hybrid can reorder them by a few tenths of an eV. A step's free energy is never taken as lower than that of either end. Where unconverged minima more than halved D in that way, the weightiest were converged too. A missed hop would make D too low, and a missed deeper site too high. A real film also has rarer and deeper sites than one cell, and other defects that trap, so fewer defects should move more slowly there. A formation energy has the Fermi level at the same method's conduction edge, with the atoms at rest, counts O from ½O₂ and H from ½H₂, and has Kumagai and Oba's correction for a charge's images, as the mean over the cell's converged structures at that charge. The level is the Fermi level at which the lowest forms that were found at the two charges tie, wherever they lie in the cell. It's counted from that edge, so one in the gap is negative. D at the edge is for the Fermi level at the conduction edge, if the proton freely becomes the cell's lowest hydride or, where that was searched, its lowest hydroxyl beside two trapped electrons, which are assumed not to move. It counts H's own three modes in each. A hydride can in fact hop, which may raise it by several decades where the (+1/−1) level is in the gap, while a lower form at −1 would lower it. A metal counts as bonded to O and to H within 2.65 and 2.45 Å for In and 2.55 and 2.25 Å for W. A bond to O is broken or made if it passes that by 0.15 Å on both sides.", "film's_making": "The film is modelled by 6 cubic and periodic cells of 165 atoms, with no surface and no hydrogen of their own. They're fully oxidised (In at +3, W at +6), so no cation dopes them, and they have no carriers. A learned potential cooled each from a melt, at 30 K/ps from 1,900 to 700 K, at no pressure. Its cations began mixed at random, and cells so small can't show whether they would separate. r²SCAN relaxed the cells to zero pressure, though a cube keeps a shear stress, mostly of 1 to 2 GPa, and aged them: it put a vacancy (neutral, and +2) or a proton at each O, or a hydride beside each metal atom, relaxed, undid that and relaxed again, and kept forms that were over 0.04 eV lower with no O–O or metal–metal bond. A wider search can still find lower ones. A sputtered or ALD film isn't made so, and its structure may differ.", "known_errors": "The following tests are of the same methods in amorphous In–Ga–Zn oxides, and not in this film. In six cells of different compositions, r²SCAN's search went on with more starts at every O and about 70% more hops, but within its limits on which minima it pairs. That moved the barrier by at most 0.04 eV (3%), and D at 300 °C by at most 0.4 of a decade. An anneal by a learned potential, of 32 ps at up to 900 K, then led to a deeper site in two, by 0.12 and 0.18 eV (9 and 15% of the barrier, and about a decade in D), or in all six, by up to 0.5, if changes that span the cell count. In 14 cells the lowest site and the two weightiest saddles were converged again in a cell eight times as large, in r²SCAN at the lower cutoff and with no new search. The heights of 27 saddles moved by 0.12 eV (root mean square; 9% of the mean barrier), and by up to 0.3, while 1 didn't converge. None of those cells was of lowered density. Some of a site's depth in a hybrid may be a gain of the film's that r²SCAN lacks. The remaining tests were of single hops in such films. At the full cutoff and with opposite finite differences, 12 hops' r²SCAN prefactors moved by 0.08 of a decade (root mean square; 20%), but the harmonic approximation itself wasn't tested. At the same structures, 31 r²SCAN barriers differed in VASP by 0.05 eV (root mean square; 6%). Against the RPA at the same structures, 36 barriers of defects with H were on average 12% lower in r²SCAN, and 7 to 8% in HSE06 and DD-PBE0, while HISS's scattered by 12%. For 24 of bare vacancies, the root mean square difference was 5% in HSE06 and DD-PBE0, 10% in r²SCAN and 14% in HISS.", "lab_check": "Nothing that this method gives for defects in this film has been checked against measurements. Against six measured amorphous oxides with Sn or Mg, HSE06's gaps were on average 31% too narrow, and HISS's and DD-PBE0's 12 and 15% off (root mean squares). What follows is of the same method in oxides of In, Ga and Zn alone. For H⁺ in crystalline In₂O₃, HSE06's diffusivity at 450 °C was 6 times the measured one, within our bar of 30 times, but its activation energy was 44% (0.21 eV) too high, which misses our bar of 25%. In amorphous InGaZnO₄, HSE06's diffusivity (a geometric mean of eight cells) was off from four measured ones by a factor of 12 (from the logarithms' root mean square), within the bar of 30, being about 12 times too low at 100 °C and 19 times too high at 400. Its activation energy was 54% (0.44 eV) over the slope through those four, which misses the bar of 25%, and the other methods' were 46 to 68% over. The search was widened after the first comparison, in which HSE06 had a factor of 14 and 61%. The four are from one study, by way of a later paper's figure, of films rich in H whose ratio we took to be 1:1:1, and don't lie on one line: deuterium's slope up to 200 °C is 0.89 eV, and H's from 300 °C is 1.29. In crystalline ZnO, where we set no bar as measured slopes disagree, HSE06's diffusivity at 300 °C was about 85 times two measured ones, which traps may lower. Models of films' anneals and transistors' drift that were built on like calculations have missed their tests against measurements.", "cell": {"name": "cell 1", "atoms": "In50 W10 O105", "side_Å": 13.11, "film's_density_g/cm³": 6.73, "defects_per_cm³": "4e+20"}, "search": "468 relaxations and 363 tried hops (3 of them in the last stage) gave 272 minima and 297 saddles that were kept. Of those, 6 sites and 11 tops were converged at 540 eV and kept, which in r²SCAN at 300 °C have 99% of the defect's time and 76% of the resistance. The main ones are given.", "lowest_sites": [{"site": "O 106 (In3)", "hydrogen": [{"nearest_O_Å": 0.977, "next_O_Å": 1.96, "between_those_O_Å": 2.83, "nearest_O's_metals": "In at 2.15 Å (6 O), In at 2.18 Å (6 O), In at 2.56 Å (6 O)", "Bader_charge_e": 0.62}], "film's_change": {"furthest_move": "O by 0.34 Å"}, "over_the_lowest_eV": {"r²SCAN": 0.0, "HSE06": 0.0, "DD-PBE0": 0.0, "HISS": 0.0, "HSE06, relaxed": 0.0}, "share_of_the_defect's_time_in_r²SCAN": {"100 °C": "98%", "400 °C": "84%"}}, {"site": "O 67 (In2W)", "hydrogen": [{"nearest_O_Å": 0.964, "next_O_Å": 2.3, "between_those_O_Å": 2.49, "nearest_O's_metals": "W at 2.20 Å (6 O), In at 2.23 Å (6 O), In at 2.25 Å (6 O)", "Bader_charge_e": 0.59}], "film's_change": {"furthest_move": "In by 0.23 Å"}, "over_the_lowest_eV": {"r²SCAN": 0.14, "HSE06": 0.14, "DD-PBE0": 0.14, "HISS": 0.16, "HSE06, relaxed": 0.14}, "share_of_the_defect's_time_in_r²SCAN": {"100 °C": "0%", "400 °C": "3%"}}], "lowest_way_across_in_r²SCAN": {"steps": 11, "sites": "O 140 (InW), O 89 (In3), O 94 (In2W), O 73 (In3), O 77 (In3), O 101 (InW), O 140 (InW)"}, "limiting_steps": [{"step": "the proton moves to another O, with its O–H bond whole at the top", "top": "a saddle", "sites": ["In3", "InW"], "H_moves_Å": 3.19, "film's_change": {"furthest_move": "O by 0.71 Å", "move_over_0.5_Å": "1 O", "bonds_broken": "2 In–O"}, "hydrogen": [{"nearest_O_Å": 0.97, "next_O_Å": 2.33, "between_those_O_Å": 2.85, "nearest_O's_metals": "W at 1.96 Å (5 O), In at 2.20 Å (6 O)", "Bader_charge_e": 0.62}], "atoms_within_3.5_Å_of_the_moving_H_xyz": "H 0.00 0.00 0.00; O 0.14 -0.95 -0.15; O 0.50 1.29 -1.88; O -1.00 1.91 1.07; W -1.22 -1.72 -1.33; O 2.39 0.71 0.53; O -2.44 -0.68 -0.30; In 2.28 -1.41 0.07; In 1.11 2.04 1.70; In -0.72 2.87 -1.14; In -3.00 1.02 0.84; In 2.46 1.75 -1.32; O 1.12 3.21 -0.04; O 2.70 -0.80 -1.93; O 0.15 -2.53 -2.29; O -0.62 -1.27 3.13; O 2.07 -1.35 2.46", "imaginary_wavenumber_cm⁻¹": 316, "over_the_lowest_site_eV": {"r²SCAN": 1.36, "HSE06": 1.4, "DD-PBE0": 1.4, "HISS": 1.53, "HSE06, relaxed": 1.39}, "prefactor_from_r²SCAN's_lowest_site_THz": {"100 °C": 23.0, "200 °C": 24.0, "300 °C": 25.0, "400 °C": 26.0}, "share_of_the_network's_resistance_in_r²SCAN": {"100 °C": "53%", "400 °C": "25%"}}, {"step": "the proton turns on its O", "top": "a saddle", "sites": ["In3"], "H_moves_Å": 2.15, "film's_change": {"furthest_move": "In by 0.54 Å", "move_over_0.5_Å": "1 In", "bonds_broken": "2 In–O", "bonds_made": "1 In–O"}, "hydrogen": [{"nearest_O_Å": 0.975, "next_O_Å": 1.73, "between_those_O_Å": 2.66, "nearest_O's_metals": "In at 2.11 Å (6 O), In at 2.12 Å (5 O)", "Bader_charge_e": 0.56}], "atoms_within_3.5_Å_of_the_moving_H_xyz": "H 0.00 0.00 0.00; O 0.17 -0.57 -0.77; O 0.15 1.38 1.04; In -1.73 1.29 0.11; In 2.21 -0.27 -0.35; O 1.66 -1.02 1.61; In 0.23 0.19 2.76; In -0.34 -0.08 -2.77; O -2.02 0.75 -1.87; O -0.65 -2.67 0.91; O -1.92 0.19 2.21; O 0.35 3.05 -1.09; O 2.80 1.71 -0.01; O 2.15 -0.25 -2.47; O 1.96 -2.68 -0.82; In 1.41 3.09 0.73", "imaginary_wavenumber_cm⁻¹": 242, "over_the_lowest_site_eV": {"r²SCAN": 1.35, "HSE06": 1.25, "DD-PBE0": 1.24, "HISS": 1.19, "HSE06, relaxed": 1.24}, "prefactor_from_r²SCAN's_lowest_site_THz": {"100 °C": 3.2, "200 °C": 3.6, "300 °C": 3.8, "400 °C": 4.0}, "share_of_the_network's_resistance_in_r²SCAN": {"100 °C": "14%", "400 °C": "7%"}}, {"step": "the proton moves to another O", "top": "a saddle", "sites": ["In4", "InW"], "H_moves_Å": 2.02, "film's_change": {"furthest_move": "O by 0.32 Å"}, "hydrogen": [{"nearest_O_Å": 1.078, "next_O_Å": 1.46, "between_those_O_Å": 2.53, "nearest_O's_metals": "W at 1.91 Å (5 O), In at 2.30 Å (6 O)", "Bader_charge_e": 0.62}], "atoms_within_3.5_Å_of_the_moving_H_xyz": "H 0.00 0.00 0.00; O -0.60 0.78 0.43; O 0.90 -1.08 -0.41; W 0.17 1.18 2.13; O 1.96 1.45 0.56; O -1.68 -0.94 -1.60; In 1.92 0.69 -1.50; In -2.47 -0.55 0.30; O -1.29 -1.49 1.73; In 0.52 -2.35 1.32; In 0.11 -2.01 -2.30; O 0.67 2.24 -2.12; O 1.26 0.02 2.91", "imaginary_wavenumber_cm⁻¹": 183, "over_the_lowest_site_eV": {"r²SCAN": 1.41, "HSE06": 1.43, "DD-PBE0": 1.44, "HISS": 1.57, "HSE06, relaxed": 1.44}, "prefactor_from_r²SCAN's_lowest_site_THz": {"100 °C": 48.0, "200 °C": 32.0, "300 °C": 25.0, "400 °C": 20.0}, "share_of_the_network's_resistance_in_r²SCAN": {"100 °C": "6%", "400 °C": "13%"}}, {"step": "the proton moves to another O", "top": "a saddle", "sites": ["InW", "InW"], "H_moves_Å": 1.03, "film's_change": {"furthest_move": "O by 0.40 Å", "bonds_broken": "1 In–O"}, "hydrogen": [{"nearest_O_Å": 1.184, "next_O_Å": 1.29, "between_those_O_Å": 2.47, "nearest_O's_metals": "W at 1.92 Å (5 O), In at 2.19 Å (6 O)", "Bader_charge_e": 0.64}], "atoms_within_3.5_Å_of_the_moving_H_xyz": "H 0.00 0.00 0.00; O 0.34 0.03 -1.13; O -0.20 0.01 1.28; W 1.29 0.34 2.37; W -0.87 -0.42 -2.55; O -2.22 0.47 -1.53; O 2.50 -0.15 1.10; In 2.52 -0.19 -1.32; O -2.01 -2.06 0.83; O 1.23 -2.22 1.82; O 1.05 2.14 2.20; In -2.18 -0.53 2.39; O -0.74 3.18 -0.30; O -1.51 -2.03 -2.15; O 2.56 -2.17 -0.64; O 2.71 1.90 -0.85; In 1.38 3.19 0.30", "imaginary_wavenumber_cm⁻¹": 1007, "over_the_lowest_site_eV": {"r²SCAN": 1.4, "HSE06": 1.5, "DD-PBE0": 1.52, "HISS": 1.74, "HSE06, relaxed": 1.5}, "prefactor_from_r²SCAN's_lowest_site_THz": {"100 °C": 1700.0, "200 °C": 710.0, "300 °C": 410.0, "400 °C": 290.0}, "share_of_the_network's_resistance_in_r²SCAN": {"100 °C": "3%", "400 °C": "6%"}, "sets_the_barrier_in": ["r²SCAN"]}, {"step": "the proton moves to another O", "top": "a saddle", "sites": ["InW", "In3"], "H_moves_Å": 2.99, "film's_change": {"furthest_move": "O by 0.83 Å", "move_over_0.5_Å": "1 O and 1 In", "bonds_broken": "1 In–O"}, "hydrogen": [{"nearest_O_Å": 1.18, "next_O_Å": 1.26, "between_those_O_Å": 2.38, "nearest_O's_metals": "W at 1.93 Å (5 O), In at 2.09 Å (5 O)", "Bader_charge_e": 0.6}], "atoms_within_3.5_Å_of_the_moving_H_xyz": "H 0.00 0.00 0.00; O 0.07 0.55 -1.04; O -0.44 -0.88 0.79; In -1.36 -0.97 -1.26; O 2.01 -1.28 -0.22; O -0.10 2.26 0.94; In 1.38 -1.04 1.77; W -0.03 2.47 -0.83; In -1.94 0.20 1.89; O -2.76 0.00 -0.16; O -0.18 0.47 3.09; O 2.35 0.83 1.93; O -1.67 2.63 -1.46; O 1.50 2.54 -1.82", "imaginary_wavenumber_cm⁻¹": 868, "over_the_lowest_site_eV": {"r²SCAN": 1.41, "HSE06": 1.38, "DD-PBE0": 1.39, "HISS": 1.45, "HSE06, relaxed": 1.4}, "prefactor_from_r²SCAN's_lowest_site_THz": {"100 °C": 210.0, "200 °C": 100.0, "300 °C": 64.0, "400 °C": 47.0}, "share_of_the_network's_resistance_in_r²SCAN": {"100 °C": "2%", "400 °C": "4%"}, "sets_the_barrier_in": ["HSE06", "DD-PBE0", "HSE06, relaxed"]}, {"step": "the proton moves to another O", "top": "a saddle", "sites": ["In2W", "In4"], "H_moves_Å": 0.92, "film's_change": {"furthest_move": "W by 0.28 Å"}, "hydrogen": [{"nearest_O_Å": 1.145, "next_O_Å": 1.32, "between_those_O_Å": 2.45, "nearest_O's_metals": "W at 1.93 Å (6 O), In at 2.21 Å (6 O)", "Bader_charge_e": 0.63}], "atoms_within_3.5_Å_of_the_moving_H_xyz": "H 0.00 0.00 0.00; O 0.33 -0.39 -1.03; O -0.21 0.21 1.28; W 0.58 -2.30 -0.88; In 1.54 -1.02 1.97; In -0.72 2.22 1.47; O 2.26 -1.70 0.17; O 0.04 -2.67 0.95; In 0.71 0.84 -2.82; O -2.46 1.86 -0.10; O 0.08 2.58 -1.69; In -1.69 -1.26 2.29; O -1.04 -2.46 -1.61; O -2.81 -1.36 0.62", "imaginary_wavenumber_cm⁻¹": 668, "over_the_lowest_site_eV": {"r²SCAN": 1.26, "HSE06": 1.28, "DD-PBE0": 1.29, "HISS": 1.39, "HSE06, relaxed": 1.3}, "prefactor_from_r²SCAN's_lowest_site_THz": {"200 °C": 7.0, "300 °C": 4.3, "400 °C": 3.1}, "share_of_the_network's_resistance_in_r²SCAN": {"100 °C": "0%", "400 °C": "0%"}, "sets_the_barrier_in": ["HISS"]}], "long-range_barrier_eV": {"r²SCAN": 1.4, "HSE06": 1.38, "DD-PBE0": 1.4, "HISS": 1.39, "HSE06, relaxed": 1.4}, "its_range_across_methods": {"eV": 0.02, "percent_of_their_mean": 1}, "that_barrier_plus_the_lowest_site's_formation_energy_eV": {"r²SCAN": 0.26, "HSE06": 0.39, "DD-PBE0": 0.74, "HISS": 0.65, "HSE06, relaxed": 0.44}, "level_(+1/−1)_between_the_lowest_forms,_with_H⁻_alone_at_−1,_from_the_conduction_edge_eV": {"r²SCAN": 0.85, "HSE06": 0.69, "DD-PBE0": 0.34, "HISS": 0.37, "HSE06, relaxed": 0.65}, "that_level_with_the_lower_of_H⁻_and_a_hydroxyl_beside_two_trapped_electrons_eV": {"r²SCAN": 0.34, "HSE06": 0.21, "DD-PBE0": -0.13, "HISS": -0.01, "HSE06, relaxed": 0.16}, "methods_agree_on_that_one's_sign": false, "diffusivity": {"100 °C": {"log10_of_D_in_cm²/s": {"r²SCAN": -19.2, "HSE06": -19.0, "DD-PBE0": -19.1, "HISS": -19.7, "HSE06, relaxed": -19.0}, "range_in_decades": 0.7, "log10_of_D_at_the_edge": {"r²SCAN": -19.2, "HSE06": -19.0, "DD-PBE0": -22.5, "HISS": -20.1, "HSE06, relaxed": -19.0}, "proton's_over_deuteron's_in_r²SCAN": 1.5}, "200 °C": {"log10_of_D_in_cm²/s": {"r²SCAN": -15.3, "HSE06": -15.3, "DD-PBE0": -15.4, "HISS": -15.9, "HSE06, relaxed": -15.3}, "range_in_decades": 0.6, "log10_of_D_at_the_edge": {"r²SCAN": -15.3, "HSE06": -15.3, "DD-PBE0": -18.0, "HISS": -16.3, "HSE06, relaxed": -15.3}, "proton's_over_deuteron's_in_r²SCAN": 1.5}, "300 °C": {"log10_of_D_in_cm²/s": {"r²SCAN": -12.8, "HSE06": -12.8, "DD-PBE0": -12.9, "HISS": -13.5, "HSE06, relaxed": -12.8}, "range_in_decades": 0.6, "log10_of_D_at_the_edge": {"r²SCAN": -12.8, "HSE06": -12.8, "HSE06, relaxed": -12.8}, "proton's_over_deuteron's_in_r²SCAN": 1.5}, "400 °C": {"log10_of_D_in_cm²/s": {"r²SCAN": -11.1, "HSE06": -11.1, "DD-PBE0": -11.2, "HISS": -11.7, "HSE06, relaxed": -11.1}, "range_in_decades": 0.6, "log10_of_D_at_the_edge": {"r²SCAN": -11.1, "HSE06": -11.1, "DD-PBE0": -12.9, "HISS": -12.0, "HSE06, relaxed": -11.1}, "proton's_over_deuteron's_in_r²SCAN": 1.5}}, "Arrhenius_fit_of_D": {"activation_energy_eV": {"r²SCAN": 1.35, "HSE06": 1.31, "DD-PBE0": 1.32, "HISS": 1.32, "HSE06, relaxed": 1.32}, "log10_of_D0_in_cm²/s": {"r²SCAN": -1.0, "HSE06": -1.3, "DD-PBE0": -1.3, "HISS": -1.8, "HSE06, relaxed": -1.2}}, "notes": ["The defect was undone at 40 minima of charge +1, and gains of up to 0.12 eV were added back at 7 of all 272."], "run_times": ["rough r²SCAN relaxations of a search, in our DFT code, 46 runs (165 atoms): 39 to 232 s each on 4 vCPUs (AMD EPYC, Intel Xeon).", "rough r²SCAN searches for saddles, from guesses or nudged elastic bands, with their descents, in our DFT code, 359 runs (166 atoms): 87 to 3,518 s each on 4 vCPUs (AMD EPYC, Intel Xeon).", "r²SCAN relaxation and single point, in our DFT code, 7 runs (166 atoms): 366 to 966 s each on 8 vCPUs (AMD EPYC, Intel Xeon).", "single points in HSE06, DD-PBE0, HISS, with the search for lower states, in our DFT code, 9 runs (166 atoms): 859 to 3,066 s each on 16 vCPUs (AMD EPYC, Intel Xeon).", "HSE06 relaxation and single point, in our DFT code, 5 runs (166 atoms): 560 to 1,529 s each on 16 vCPUs (AMD EPYC, Intel Xeon).", "the whole cell's rough r²SCAN force constants, by finite differences, in our DFT code, 16 runs (166 atoms): 127 to 191 s each on one H100.", "single points in HSE06, DD-PBE0, HISS, with the search for lower states, in our DFT code, 8 runs (166 atoms): 44 to 71 s each on one H100.", "HSE06 relaxation and single point, in our DFT code, 2 runs (166 atoms): 24 to 26 s each on one H100.", "r²SCAN saddle search and single point, in our DFT code, 10 runs (166 atoms): 323 to 1,389 s each on 8 vCPUs (AMD EPYC, Intel Xeon).", "HSE06 saddle search and single point, in our DFT code, 3 runs (166 atoms): 1,168 to 3,614 s each on 16 vCPUs (AMD EPYC, Intel Xeon).", "HSE06 saddle search and single point, in our DFT code, 7 runs (166 atoms): 40 to 54 s each on one H100.", "the molecule H₂ in each method, in our DFT code (2 atoms): 44 s on one H200."]}